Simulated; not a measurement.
{"formula": "C13H10Br2N2O", "space_group": "P2_12_12", "property": "band gap", "method": {"name": "HSE06, without phonons or spin–orbit coupling, but for the values that name the coupling", "program": "dft", "known_error": "In our tests on crystals of molecules or rare-gas atoms, HSE06's gap was 2 to 4.6 eV narrower than our G₀W₀'s and 3.8 narrower than one measured band gap, though 0.3 above one edge of absorption."}, "notes": ["HSE06's band edges were sought on its k-mesh, at points where the ground state's bands lie at or near their edges, and where its own levels pointed to a narrower gap. So a place that symmetry doesn't fix is usually taken from those bands, and is only rough.", "Coordinates of k are in the reciprocal axes of the conventional cell."], "structure": {"cell": {"a": 9.323, "b": 14.696, "c": 4.527}, "sites": [["C", "2a", 0, 0, 0.2139], ["C", "4c", 0.1122, 0.2292, 0.0693], ["C", "4c", 0.1354, 0.1412, 0.1746], ["C", "4c", 0.1826, 0.6983, 0.4977], ["C", "4c", 0.1919, 0.3002, 0.1858], ["C", "4c", 0.2053, 0.7868, 0.597], ["C", "4c", 0.2394, 0.1256, 0.3907], ["H", "4c", 0.0319, 0.2414, 0.901], ["H", "4c", 0.0397, 0.068, 0.829], ["H", "4c", 0.1023, 0.6857, 0.3296], ["H", "4c", 0.1455, 0.8436, 0.5069], ["H", "4c", 0.2408, 0.5573, 0.5301], ["O", "2a", 0, 0, 0.4879], ["N", "4c", 0.0545, 0.07, 0.0521], ["Br", "4c", 0.1524, 0.4199, 0.0482]], "relaxed_in": "r²SCAN+rVV10", "starting_structure": "a measured one from the Crystallography Open Database"}, "values": {"band_gap_eV": 4.52, "gap_type": "indirect", "valence_top_at": "zone-boundary point k = (0, 0, 0.5)", "conduction_bottom_at": "zone-boundary point k = (0.5, 0.5, 0)", "least_direct_gap_eV": 4.68, "least_direct_gap_at": "near k = (0, 0, 0.34)", "band_gap_with_spin_orbit_eV": 4.52}, "ground_state": {"method": "r²SCAN+rVV10", "program": "dft", "energy_above_hull_meV_per_atom": 280, "band_gap_eV": 3.74, "magnetic_order": "none"}, "notes_on_the_results": {"notes": ["Spin–orbit coupling doesn't change the gap in r²SCAN on this structure, and so is taken not to change HSE06's."]}, "run_times": {"this_property": ["HSE06 single point with band energies (56 atoms, 8 k-points, bands at 6 k-points): 24 s on 16 vCPUs (AMD EPYC).", "r²SCAN single point (56 atoms, 16 k-points): 28 s on 4 vCPUs (Intel Xeon).", "r²SCAN single point (56 atoms, 72 k-points): 11 s on 16 vCPUs (AMD EPYC).", "r²SCAN single point with band energies, 3 runs (56 atoms, 16 k-points): from 17 s (bands at 46 k-points) to 32 s (bands at 35 k-points) on 16 vCPUs, summing to 66 s.", "r²SCAN+SOC single point with band energies (56 atoms, 16 k-points, with a search for the band edges over many further k-points): 6.7 min on 16 vCPUs (Intel Xeon).", "Together these used 2.3 vCPU-hours.", "Of these, the runs added for a study of the band edges with spin–orbit coupling (methods run: r²SCAN, r²SCAN+SOC) used 2.1 vCPU-hours.", "A calculation may also rest on runs that weren't added for it."]}}